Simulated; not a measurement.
{"step": "AlCpI* → AlI* + (Cp)*", "abbreviations": {"Cp": "cyclopentadienyl, C5H5"}, "face": "D0₂₃-ZrAl₃(110)", "about": "Part of a network of reactions for the thermal atomic layer deposition of ZrAl3 on itself. The slab was cut from the crystal at rev-vdW-DF2's lattice (a = 4.007, c = 17.296 Å), and is 8.6 Å thick, with its lowest 57% of atoms held and Al outermost. In rev-vdW-DF2 it had the lowest surface energy of 26 endings of 5 low-index faces that aren't polar, each in its smallest cell, at chemical potentials midway between those of the film's equilibria with its two neighbouring solids. In rev-vdW-DF2's tests of this slab with Cl, CO and an adatom, a finer k-mesh than the energies' moved an energy of adsorption by up to 0.03 eV (1.9%), a wider cell (where the site was the same) by 0.01 eV (0.7%), and more held layers by 0.05 eV (3.6%), where the percentages are of those energies' mean size. The film is taken to be this form of the crystal, though it may grow in another, or be amorphous.", "method": "Plane-wave PAW DFT in our DFT code. rev-vdW-DF2 made the structures and vibrations, from starts that learned potentials proposed, and r²SCAN+rVV10, optB88-vdW and RPBE are single points on those structures. optB88-vdW is close kin to rev-vdW-DF2, so their agreement shows little, and RPBE has no dispersion, so it binds large fragments too weakly. A star marks what is adsorbed. Each fragment is alone in its cell on a clean face, where a film that grows is crowded and rough. Energies are electronic, with no zero-point energy unless they say so. The slab is Al66Zr18, with its lowest 48 atoms held, in a cell of 1.47 nm² by 25 Å, with a dipole correction. Its k-mesh is 2×2 shifted for structures and 3×3 shifted for energies, which are extrapolated from a Gaussian smearing of 0.2 eV. Each energy had a search for lower electronic states. rev-vdW-DF2's also tested for a magnet, and the other methods have spin only where it found one. Wavenumbers are with the slab held still, so by the reduced mass the stretch of a bond to one of its atoms is too low, by up to about half where that atom is much the lighter. Reactants and products are each at their lowest found, and apart, from runs that aren't among those timed here. Atoms count as bonded within 1.22 times the sum of their covalent radii plus 0.1 Å, and hollows of different stacking aren't told apart.", "search": "The learned potential PET-MAD began 32 scans, and refined the lowest, which it also tried at 24 other places. Another learned potential climbed from 32 copies of the lowest tops. DFT tried 2 of the lowest paths, and a lower one may exist. Moves between sites and conformers are taken to be faster than the step. One calculator jumped between all these structures, which is the likely cause of any warning on its trajectory's energy.", "known_errors": ["Against 15 barriers of small molecules on Ru, Rh, Ir and NiAl, derived from measurements (three are those of functionals that match molecular beams, one of them RPBE), the mean absolute error was 0.41 eV (46% of the mean size) in rev-vdW-DF2, 0.50 (55%) in r²SCAN+rVV10, 0.35 (39%) in optB88-vdW and 0.16 (18%) in RPBE. On average rev-vdW-DF2 put the 7 from the gas 0.56 eV (77%) too low, the 5 splittings on the surface 0.29 eV (31%) too low and the 3 recombinations 0.28 eV (22%) too high. In rev-vdW-DF2, 29 differences between them of over 0.2 eV (0.87 on average) were 58% off, and 86% had the right sign. So rev-vdW-DF2 missed our pass mark (0.2 eV and 25%, with differences under 50% off and 85% right in sign). RPBE met it. Trends between faces are barely tested. No measured case had a halogen, a precursor or a large ligand, or was on Mo or a silicide.", "In all 26 whole reactions that were checked against tabulated enthalpies (of metal halides, carbonyls and RuO₄), all four methods put the way from the gaseous precursor to the film too far uphill, by a mean 1.6 to 1.9 eV a molecule (47% to 57% of the mean size). Their spread doesn't show this error, and how it's shared among the steps is unknown.", "A random 162 steps were searched again on PET-MAD alone, about three times as hard and from another seed. In rev-vdW-DF2 its top was over 0.1 eV lower (about 14% of a typical barrier) in 24, and that much higher in 11. Only 10 of the lower ones were converged saddles that lead to the products, and those were at most 0.5 eV lower.", "As a test of the program alone, VASP made r²SCAN+rVV10 single points on the same structures for 1099 steps of smaller fragments without spin. Its barriers differed from our DFT code's by a mean 0.004 eV (0.6% of their mean size), and by at most 0.03."], "outcome": "The top is a saddle that was converged on DFT's forces, with a negative curvature along its mode. DFT relaxations from its two sides gave the structures before and after it. Those could stop at 0.05 eV/Å, so either may be a shelf and no true minimum.", "top_above_the_reactants_eV": {"rev-vdW-DF2": 0.34, "r²SCAN+rVV10": 0.37, "optB88-vdW": 0.32, "RPBE": 0.31, "range": "0.06 eV, 18% of their mean size (0.05 eV without RPBE)"}, "reaction_energy_eV": {"rev-vdW-DF2": 0.25, "r²SCAN+rVV10": 0.19, "optB88-vdW": 0.22, "RPBE": 0.08, "range": "0.17 eV, 92% of their mean size (0.06 eV without RPBE)", "signs": "agree"}, "rates": {"about": "By transition-state theory, at kT/h over the highest in free energy of the top and the two sides, with no tunnelling, diffusion or count of equivalent paths. Where two fragments meet, a constant is per site, and is to be multiplied by both coverages. The adsorbate's atoms vibrate harmonically on a rigid slab, with imaginary modes and those under 50 cm⁻¹ raised to that, which understates the entropy of what is loosely bound.", "°C": [200, 300, 400], "forward": {"rev-vdW-DF2_zero_point_change_to_the_top_eV": -0.03, "rev-vdW-DF2_prefactor_over_the_top_at_300_°C_per_s": "2.2e+12", "log10_rate_constant_per_s": {"rev-vdW-DF2": [9.0, 9.6, 10.0], "r²SCAN+rVV10": [8.7, 9.4, 9.8], "optB88-vdW": [9.2, 9.7, 10.1], "RPBE": [9.3, 9.8, 10.2], "range": [0.6, 0.4, 0.4], "range_without_RPBE": [0.5, 0.3, 0.3]}}, "backward": {"rev-vdW-DF2_zero_point_change_to_the_top_eV": -0.02, "rev-vdW-DF2_prefactor_over_the_top_at_300_°C_per_s": "2.0e+12", "log10_rate_constant_per_s": {"rev-vdW-DF2": [11.6, 11.7, 11.8], "r²SCAN+rVV10": [10.6, 10.9, 11.2], "optB88-vdW": [11.4, 11.6, 11.7], "RPBE": [10.0, 10.4, 10.7], "range": [1.6, 1.3, 1.1], "range_without_RPBE": [1.0, 0.8, 0.6]}}}, "in_rev-vdW-DF2": {"apart": {"AlCpI*": "Al to 4 Al and 1 Zr; I to 1 Al", "AlI*": "Al to 5 Al", "(Cp)*": "C to 1 Al (×2)"}, "along_the_path": {"before": {"eV_against_the_top_on_the_structures_mesh": -0.13, "parting_Al1–C4_Å": 2.14, "bonded": "Al to 4 Al and 1 Zr; C to 1 Al; I to 1 Al"}, "top": {"eV_against_the_top_on_the_structures_mesh": 0.0, "parting_Al1–C4_Å": 2.61, "bonded": "Al to 4 Al and 1 Zr; C to 1 Al (×2)"}, "after": {"eV_against_the_top_on_the_structures_mesh": -0.08, "parting_Al1–C4_Å": 3.66, "bonded": "Al to 3 Al and 1 Zr; C to 1 Al (×2)"}}, "at_the_top": {"bonds_to_the_slab_Å": {"Al1–Zr(s)": [2.66], "Al1–Al(s)": [2.92, 2.95, 2.96, 2.99], "C2–Al(s)": [2.28], "C10–Al(s)": [2.32]}, "own_bonds_Å": {"C2–C4": 1.44, "C4–C6": 1.42, "C6–C8": 1.4, "C2–C10": 1.46, "C8–C10": 1.42, "Al1–I12": 2.57}, "bader_charge_e": -0.95, "bader_charges_e": {"Al1": 0.55, "C2": -0.36, "C4": -0.23, "C6": -0.06, "C8": -0.05, "C10": -0.36, "I12": -0.7}, "work_function_eV": {"clean": 4.21, "with_it": 4.11}, "d_band_centre_of_the_bonded_atoms_when_clean_eV": 1.24, "largest_move_of_a_slab_atom_Å": 0.16, "wavenumbers_cm-1": "24i 21 43 66 72 83 110 134 167 214 237 363 573 574 684 742 747 777 817 846 875 968 991 1037 1057 1087 1229 1311 1336 1397 1408 3061 3075 3101 3116 3132", "structure_Å": "Al1 0.00 0.00 1.17; C2 0.52 -3.39 2.22; H3 1.54 -3.77 2.34; C4 0.08 -2.11 2.70; H5 0.77 -1.35 3.09; C6 -1.32 -2.16 2.90; H7 -1.94 -1.33 3.23; C8 -1.76 -3.46 2.61; H9 -2.80 -3.80 2.67; C10 -0.65 -4.25 2.20; H11 -0.59 -5.34 2.29; I12 -0.11 1.66 3.12; Zr(s) 0.15 -0.14 -1.49; Al(s) 2.71 -0.59 0.04; Al(s) 0.78 -2.63 0.08; Al(s) -2.49 0.40 -0.31; Al(s) -0.44 2.52 -0.31; Al(s) -1.37 -4.65 0.03"}}, "run_times": ["a search for a fragment's poses with the learned potential PET-MAD (96 atoms): 1,229 s on 16 vCPUs (Intel Xeon).", "a search for a step's saddles with the learned potential PET-MAD (96 atoms): 1,719 s on 16 vCPUs (AMD EPYC).", "rev-vdW-DF2 search for a saddle and its ends in our DFT code, with the learned potential PET-MAD choosing the steps, 2 runs (96 atoms): 332 to 1,083 s each on 16 vCPUs (AMD EPYC, Intel Xeon).", "rev-vdW-DF2 relaxation of a slab in our DFT code (84 atoms): 34 s on 16 vCPUs (Intel Xeon).", "rev-vdW-DF2 single point on a slab in our DFT code, with a search for lower electronic states, 3 runs (84 to 96 atoms): 63 to 691 s each on 16 vCPUs (AMD EPYC, Intel Xeon).", "r²SCAN+rVV10 single point on a slab in our DFT code, with a search for lower electronic states, 2 runs (84 to 96 atoms): 99 to 129 s each on 16 vCPUs (AMD EPYC).", "optB88-vdW single point on a slab in our DFT code, with a search for lower electronic states, 2 runs (84 to 96 atoms): 56 to 179 s each on 16 vCPUs (AMD EPYC, Intel Xeon).", "RPBE single point on a slab in our DFT code, with a search for lower electronic states, 2 runs (84 to 96 atoms): 31 to 46 s each on 16 vCPUs (AMD EPYC).", "searches for saddles and their ends with a learned potential, and not DFT (96 atoms): 39 s on one shared H100.", "rev-vdW-DF2 force constants of an adsorbate by finite differences in our DFT code, 2 runs (96 atoms): 431 to 477 s each on 16 vCPUs (AMD EPYC)."]}